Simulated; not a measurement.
{"formula": "HfZn22", "space_group": "Fd-3m", "property": "electric field gradients and quadrupole couplings", "method": {"name": "r²SCAN", "program": "dft", "known_error": "In our tests on 74 crystals, 83 quadrupole couplings of various elements lay typically 10% from the measured ones, and within 25% four times in five, though small ones can be far off."}, "notes": ["The gradients are for atoms at rest. Vzz is the tensor's principal value of largest size. A coupling is the size of eQVzz/h, for the isotope's tabulated quadrupole moment Q (Stone, IAEA, INDC(NDS)-0833, 2021). A site's number counts its element's sites in the structure's order.", "Spin–orbit coupling is left out, which can move the gradients at and beside Hf. In our tests it moved some heavy elements' by next to nothing, and Bi's in Bi₂Se₃ by over half."], "caution": "Some of these results are doubtful; see the notes after them.", "values": {"sites": {"Hf": {"Vzz_1e21_V_per_m2": 0.0}, "Zn1": {"Vzz_1e21_V_per_m2": -6.43, "asymmetry": 0.0, "Vzz_axis": "along ⟨111⟩ (towards a neighbouring Hf)", "isotope": "67Zn", "quadrupole_coupling_size_MHz": 19.0, "highest_NQR_line_MHz": 5.69}, "Zn2": {"Vzz_1e21_V_per_m2": -3.92, "asymmetry": 0.0, "Vzz_axis": "along ⟨111⟩", "isotope": "67Zn", "quadrupole_coupling_size_MHz": 11.6, "highest_NQR_line_MHz": 3.47}, "Zn3": {"Vzz_1e21_V_per_m2": 1.9, "asymmetry": 0.88, "Vzz_axis": "along ⟨110⟩", "isotope": "67Zn", "quadrupole_coupling_size_MHz": 5.6, "highest_NQR_line_MHz": 1.51}, "Zn4": {"Vzz_1e21_V_per_m2": 3.33, "asymmetry": 0.56, "Vzz_axis": "along ⟨110⟩", "isotope": "67Zn", "quadrupole_coupling_size_MHz": 9.82, "highest_NQR_line_MHz": 2.8}}}, "structure": {"origin_choice": 2, "cell": {"a": 13.895}, "sites": [["Hf", "8a", 0.125, 0.125, 0.125], ["Zn", "16c", 0, 0, 0], ["Zn", "16d", 0.5, 0.5, 0.5], ["Zn", "48f", 0.4854, 0.125, 0.125], ["Zn", "96g", 0.0617, 0.0617, 0.319]], "relaxed_in": "r²SCAN", "starting_structure": "a calculated one from the Materials Project"}, "ground_state": {"method": "r²SCAN", "program": "dft", "energy_above_hull_meV_per_atom": 2, "magnetic_order": "none"}, "notes_on_the_results": {"notes": ["Where the asymmetry is near 1, Vzz's sign and axis say little."]}, "run_times": {"this_property": ["r²SCAN single point with electric field gradients, 2 runs (46 atoms): 22 s (5×5×5 k-mesh) and 37 s (6×6×6 k-mesh) on 16 vCPUs (AMD EPYC)."]}}